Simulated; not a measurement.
{"formula": "Pt", "space_group": "Fm-3m", "property": "relaxed structure and ground state", "method": {"name": "OFR2", "program": "VASP 6.6.1", "in_general": "The crystal is relaxed with density functional theory in VASP, a plane-wave PAW code, using OFR2, a meta-GGA functional that takes the density's Laplacian in place of the orbitals' kinetic energy, with spin. DFT starts from a learned potential's guess (PET-MAD or PET-OMat) where that lies near the starting structure, and from the starting structure too where the guess goes far. A few collinear magnetic orders are tried wherever a moment survives, and the relaxation keeps the starting symmetry unless such an order lowers it. All this is at 0 K, for perfectly ordered crystals, without zero-point energy, spin–orbit coupling, a Hubbard U or long-range dispersion forces. VASP gives the energies, forces and stresses, and our own optimiser moves the atoms and the cell, with the stress corrected for the finite cutoff. In our tests 14 of 17 magnets with up to four atoms gave a result, for 4 to 38 core-hours each, and most larger ones hadn't after three hours on 16 CPUs. Its stress missed its energy's slope by enough to move the volumes of elemental H, Mn and Fe by 4 to 5%, and its forces on Zr were noisy by up to 0.08 eV/Å. Two elements that it doesn't take here converged in it to energies that seem too low by over 0.1 eV per atom, and a compound could do the same."}, "values": {"volume_Å3_per_atom": 15.1, "density_g_per_cm3": 21.45, "formation_energy_eV_per_atom": 0.0, "band_gap_eV": 0.0, "magnetic_order": "none"}, "structure": {"cell": {"a": 3.923}, "sites": [["Pt", "4a", 0, 0, 0]], "relaxed_in": "OFR2", "starting_structure": "a measured one from the Crystallography Open Database", "before_relaxation": {"space_group": "Fm-3m", "cell": {"a": 3.922}, "sites": [["Pt", "4a", 0, 0, 0]]}}, "measured": ["Measured at an unlisted temperature: a = 3.922 Å (Ochi et al., Inorganic Chemistry, 2013; COD 4334349). The relaxed volume is 0.1% larger."], "notes_on_the_results": {"notes": ["Relaxed Pt: space group Fm-3m, 1 atom in the primitive cell, 15.10 Å³ per atom, 21.45 g/cm³", "Neighbours: Pt has 12 Pt at 2.77 Å [cuboctahedron].", "Formation energy: 0.000 eV per atom, from fcc Pt (space group Fm-3m).", "Magnetism: no moments. No lower state came from starting with parallel or opposed spins. The first, coarse run had moments, which died in the relaxation.", "Band gap (OFR2): none, so it is a metal. The density of states at the Fermi level, averaged over about 0.1 eV, is 1.94 per eV per atom."]}, "run_times": {"this_calculation": ["VASP, OFR2 single point, 5 runs (light settings): from 27 s (1 atom, 14×14×14 k-mesh) to 87 s (2 atoms, 1,372 k-points, spin-polarised) on 4 vCPUs (AMD EPYC), summing to 4.1 min.", "The learned potential PET-OMat, finite-difference Hessian to precondition DFT's relaxation, 3 runs (1 atom): 7 to 9 s each on 4 vCPUs (AMD EPYC), summing to 25 s.", "VASP, OFR2 relaxation, 3 runs (1 atom, 3 steps): from 80 s (14×14×14 k-mesh, spin-polarised) to 1.7 min (19×19×19 k-mesh) on 4 vCPUs (AMD EPYC), summing to 4.4 min.", "VASP, OFR2 single point with band energies (1 atom, 14×14×14 k-mesh, bands at 232 k-points): 52 s on 4 vCPUs (AMD EPYC).", "Together these used 39 vCPU-minutes."]}}